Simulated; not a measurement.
{"film": "amorphous Ga₂O₃", "defect": "an added H₂ molecule", "series": "H₂ molecules in amorphous Ga₂O₃, from site to site", "method": "Plane-wave PAW DFT in our DFT code, at the one k-point (¼, ¼, ¼) and at the film's own fixed lattice. r²SCAN found the structures, with the middle of a smooth cutoff at 330 eV in the searches and then at 540 eV. HSE06, DD-PBE0 and HISS are single points at those structures, at 510 eV. DD-PBE0 has 1/ε∞ = 0.307 of exact exchange, by the film's calculated ε∞, and HISS is a double range-separated hybrid. An even number of electrons was relaxed without spin, and then tested for a lower magnetic state in r²SCAN, but in the hybrids only at saddles with a narrow gap. \"HSE06, relaxed\" is no single point, but has each structure converged again in HSE06. At each charge DFT relaxed starting structures about the site, and for a full shell that stayed there a learned potential proposed more. The lowest form at the site was taken, which needn't be the lowest in the cell. Where hops were searched, it then settled, step by step, into any lower minimum that it reaches with its electrons kept, either over less than 0.2 eV or, if that minimum is no hop away, by a way no higher than its lowest hop. Values are for the settled form unless they say otherwise. Only intact H₂ was searched, and a split pair may lie lower. Its turning is treated as a harmonic vibration, which is crude in a wide void. A formation energy has the Fermi level at the conduction edge, counts O from ½O₂ and H from ½H₂ at rest, and has Kumagai and Oba's correction for a charge's images. A level (q/q′) is the Fermi level at which those charges tie. Levels are counted from the same method's conduction edge in the perfect cell, with its atoms at rest, so a negative one is in the gap and a positive one in the band. That edge is at Γ, from a 2×2×2 mesh. Electrons that spread over more than a quarter of the atoms are the band's, and give no value. Atoms' shares and charges, lengths and harmonic wavenumbers are r²SCAN's. A free energy adds the ideal gas and three modes for each atom that comes or goes, and no other change in the film's vibrations or edges. To see whether the glass itself had relaxed, each full shell's form was undone, with any missing O put back in the best of up to 25 holes. A form one hop away wasn't, and may include such a gain. It's the end of one of the lowest few hops, and others may end lower. In, Ga and Zn count as bonded to O within 2.65, 2.35 and 2.5 Å, and to H within 2.45, 2.2 and 2.25. A bond to O is broken or made if it passes that by 0.15 Å on both sides. Coordinates are in Å from the O, the vacant site, the H or the middle of two H.", "film's_making": "The film is modelled by 8 cubic, periodic and stoichiometric cells of 180 atoms, with no surface and no hydrogen of their own. A learned potential cooled each from a melt, at 10 K/ps from 1,900 to 700 K, at no pressure. r²SCAN relaxed the cells to zero pressure, though a cube keeps a shear stress of about 1 GPa, and aged them: it put a vacancy (neutral, and +2) or a proton at each O, or a hydride beside each metal atom, relaxed, undid that and relaxed again, and kept any form that was over 0.04 eV lower with no O–O or metal–metal bond. A wider search can still find lower ones. A sputtered or ALD film isn't made so, and its structure may differ.", "known_errors": "At 34 sites r²SCAN's search was repeated with twice the effort and another seed. Of their 60 forms, 49 kept their energy within 0.05 eV. Seven came out lower, by up to 0.4 eV (about 30% of r²SCAN's gap), and four higher, by up to 0.75. Forms in five compositions were relaxed again in cells eight times as large, in r²SCAN at the lower cutoff and with no new search. Some bare vacancies then gave their electrons to the band, and fell by 0.4 to 1.5 eV (30% of r²SCAN's gap or more), so the small cell can hold forms that a film wouldn't. They were all three neutral ones whose filled level lay within 0.3 eV of the conduction edge, three of 13 from there to 0.7, and seven of nine at +1 within 0.6, but none of 13 deeper forms. With electrons kept at the defect, 39 levels moved by 0.05 eV (root mean square; 4% of that gap), and 81 formation energies by 0.06, but 20 others, in which more than five atoms move over 0.5 Å, by 0.18 (15%). At the same structures, 16 r²SCAN levels differed in VASP by 0.04 eV, and 40 formation energies by 0.07 (root mean squares; 3 and 5% of the gap). From each method's conduction edge, 29 levels lay on average 0.57 eV higher in r²SCAN than in the RPA with G₀W₀'s edge, and 0.40 higher in HSE06 (19 and 14% of G₀W₀'s gap). DD-PBE0's and HISS's differed from the RPA's by 2 and 5% of it (root mean squares), though their gaps are 17% wider.", "lab_check": "We found no measured energy of H₂ in such a film, so that is unchecked. In crystalline ZnO, r²SCAN's harmonic H–H stretch was 1.4% under the one that measured lines imply.", "cell": {"atoms": "Ga72 O108", "side_Å": 12.82, "film's_density_g/cm³": 5.26}, "site": "cell 4, site 153, an O that was chosen beside its cell's widest void", "cell's_gap_eV": {"r²SCAN": 2.46, "HSE06": 3.62, "DD-PBE0": 4.93, "HISS": 4.68, "HSE06, relaxed": 3.64}, "charges": [{"charge": "0", "starting_structures": "33, of which 4 went to another place or bonding", "hydrogen_is": "H₂", "hydrogen": [{"nearest_O_Å": 2.475, "other_H_Å": 0.743, "Bader_charge_e": 0.04}, {"nearest_O_Å": 2.45, "other_H_Å": 0.743, "Bader_charge_e": -0.04}], "from_the_chosen_site_Å": 2.46, "film's_change": {"furthest_move": "O by 0.08 Å"}, "atoms_within_3.5_Å_xyz": "H -0.16 -0.21 -0.27; H 0.16 0.21 0.27; O -0.02 -2.32 1.01; O 0.45 1.50 -2.09; Ga -0.12 2.60 -0.74; Ga -2.30 1.05 1.06; O 0.84 2.50 0.78; O -1.88 2.00 -0.48; O -2.59 -0.78 0.84; O 1.29 -0.13 2.58; O 2.15 -0.96 -1.70; O 2.91 0.84 0.30; O -1.17 1.54 2.39; Ga 1.36 -1.87 2.11; Ga -1.66 -2.08 1.87; Ga 2.04 0.70 -2.51; Ga 2.26 1.40 2.00; O -1.79 -1.15 -2.63; Ga 3.26 -0.86 -0.24; Ga -0.28 0.35 3.41", "H's_wavenumbers_cm⁻¹": [4388, 595, 478, 369, 347, 242], "formation_energy_eV": {"r²SCAN": 0.17, "HSE06": 0.28, "DD-PBE0": 0.26, "HISS": 0.22, "HSE06, relaxed": 0.28}, "to_add_for_a_free_energy_eV": {"for its H, against 0.05 bar of H₂": {"100 °C": 0.59, "250 °C": 0.8, "400 °C": 1.0}}}], "note_on_the_runs": "A run of rough relaxations has up to four, with the time of all and the steps of the longest.", "run_times": ["rough r²SCAN relaxations of a search, in our DFT code, 10 runs (180 to 182 atoms): 55 to 790 s each on 8 vCPUs (AMD EPYC).", "relaxations with a learned potential, and not DFT (182 atoms): 6 s on one shared H100.", "r²SCAN relaxation and single point, in our DFT code (182 atoms): 275 s on 8 vCPUs (AMD EPYC).", "single points in HSE06, DD-PBE0, HISS, with the search for lower states, in our DFT code, 2 runs (180 to 182 atoms): 58 s each on one H200.", "HSE06 relaxation and single point, in our DFT code, 2 runs (180 to 182 atoms): 18 to 28 s each on one H200.", "r²SCAN force constants by finite differences, in our DFT code (182 atoms): 438 s on 8 vCPUs (AMD EPYC).", "the molecule H₂ in each method, in our DFT code (2 atoms): 47 s on one H200.", "rough r²SCAN relaxations of a search, in our DFT code (180 atoms): 8 s on one H200.", "r²SCAN relaxation and single point, in our DFT code (180 atoms): 11 s on one H200.", "single points in r²SCAN, HSE06, DD-PBE0, HISS, with the search for lower states, in our DFT code (180 atoms): 122 s on one H200.", "single points in HSE06, with the search for lower states, in our DFT code (180 atoms): 39 s on one H200."]}